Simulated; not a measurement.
{"film": "amorphous Ga–Zn oxide (Ga:Zn = 2:1)", "defect": "one added H", "method": "Plane-wave PAW DFT in VASP 6.6.1, with the potentials In_d, Ga_d_GW, Zn, O and H, at 450 eV, in a periodic amorphous cell of about 72 metal atoms, made self-consistent at the one k-point (¼, ¼, ¼). Each run begins with a rough one in PBEsol, which in a charged cell gives a BRMIX warning, as it starts from neutral atoms. Every run is a single point at a structure that r²SCAN relaxed in our DFT code, in a cell that a learned potential had quenched. A defect's structure is a minimum from a search about one site. It needn't be the lowest there, nor its charge the stable one. The cell has one defect for about 100 O, and a uniform background cancels any charge. Its O are matched to the perfect film's by the least movement, which also names any vacant site, and a distance from the defect is from the nearest of that site and its H. r²SCAN and LAK are meta-GGAs, and HSE06 is a screened hybrid. A quadrupole coupling, as NMR sees it, is C_Q = eQV_zz/h, where V_zz is the largest principal value in size of the electric field gradient at the nucleus, with the atoms at rest and no spin. η is that tensor's asymmetry, from 0 to 1, and near 1 the sign of C_Q means little. Q is 2.85783 for ²H, −25.58 for ¹⁷O, 772 for ¹¹⁵In, 107 for ⁷¹Ga and 122 for ⁶⁷Zn, in mb (Pyykkö, Mol. Phys. 116, 1328, 2018), the last good to 8%. The cores are frozen, so their polarisation is left out. The atoms described are any H, any hydroxyl's O, the nearest metal to any H on metal and, where electrons are trapped, the nearby metal or pair of metals whose spheres gain most s electrons in r²SCAN. Beside an H, those must also match the metals that hold the electrons in our DFT code. If that leaves no O or no metal, the most changed one is added, which is that within 4 Å whose 1s level the defect moves most, up or down. In, Ga and Zn count as bonded to O within 2.65, 2.35 and 2.5 Å, and to H within 2.45, 2.2 and 2.25, and H to O within 1.3.", "film's_making": "The film is modelled by 8 cubic, periodic and stoichiometric cells of 168 atoms, with no surface and no hydrogen of their own. A learned potential cooled each from a melt, at 10 K/ps from 1,900 to 700 K, at no pressure. r²SCAN relaxed the cells to zero pressure, though a cube keeps a shear stress of about 1 GPa, and aged them: it put a vacancy (neutral, and +2) or a proton at each O, or a hydride beside each metal atom, relaxed, undid that and relaxed again, and kept any form that was over 0.04 eV lower with no O–O or metal–metal bond. A wider search can still find lower ones. A sputtered or ALD film isn't made so, and its structure may differ.", "known_errors": "Against PySCF's r²SCAN with all electrons in 11 small molecules, the gradients at In, Ga and Zn were on average 10 to 12% too small with the usual potentials, and 2 to 4% with semicore ones, which free the next s and p shells. With either they were about 4% too small at O, and 3% too large at H. In four cells of amorphous InGaZnO₄, semicore potentials raised In's by 10%, Ga's by 9% and Zn's by 4%. No value here is corrected for that. In five defects' cells with the usual potentials, a cutoff of 600 eV or four k-points moved an element's in r²SCAN by under 1% on average. No larger cell was tried, and no second code has repeated a film.", "lab_check": "Against seven measured couplings of Zn, Ga and O in crystalline oxides and hydroxides, r²SCAN's median miss was 20%, which misses our bar of 15%, LAK's 20% and HSE06's 18%. r²SCAN's were 20 to 26% too small at three Ga, 43% at the one Zn, and up to 17% too large at three O. With semicore potentials, which we tried afterwards, its median miss was 18%. We found none at In or H, or in a film.", "series": "Quadrupole couplings: added H atoms in amorphous Ga–Zn oxide (Ga:Zn = 2:1)", "cell": {"name": "cell 2, site 149", "atoms_with_no_defect": "Ga48 Zn24 O96", "side_Å": 12.77, "film's_density_g/cm³": 5.08}, "charge": "+1", "hydrogen_is": "a hydroxyl", "atoms_within_4_Å_of_the_defect_or_described_below,_by_their_numbers_in_this_cell,_xyz_in_Å": "H 168: 0.00 0.00 0.00; O 140: -0.83 0.55 0.34; O 142: 1.16 -0.84 -0.16; Ga 10: -0.20 0.55 2.12; Ga 7: -2.03 0.24 -1.09; O 149: -1.36 -1.49 -1.52; Ga 45: 0.57 -2.56 -0.23; Ga 4: 2.60 -0.02 -0.91; O 162: 1.54 1.25 2.12; O 84: -0.38 -1.11 2.77; O 90: -1.23 1.11 -2.50; O 166: 1.86 1.34 -2.14; O 102: -0.97 -3.04 0.67; Ga 40: 0.46 0.97 -3.25; Ga 25: -0.20 -2.00 -2.95; O 81: 3.26 1.53 -0.14; Zn 64: -2.00 -2.01 2.23; O 128: -1.16 1.77 3.11; O 73: 1.02 -0.79 -3.58; Zn 69: 2.98 -0.06 2.40; Ga 15: -2.36 -2.96 -0.71; O 95: 0.64 -3.30 -1.95; O 120: 1.28 3.69 0.08; O 85: -3.83 0.05 -0.98; Ga 47: 1.91 3.04 1.73", "nuclei": [{"nucleus": "²H of atom 168", "is": "a hydroxyl's H", "neighbours_(and_how_many_O_each_metal_has)": "nearest O at 1.048 and 1.45 Å; its O has Ga at 1.89 Å (4 O), Ga at 1.89 Å (4 O)", "C_Q_MHz": {"r²SCAN": 0.108, "LAK": 0.102, "HSE06": 0.107}, "η": {"r²SCAN": 0.26, "LAK": 0.29, "HSE06": 0.26}}, {"nucleus": "¹⁷O of atom 140", "is": "a hydroxyl's O", "neighbours_(and_how_many_O_each_metal_has)": "Ga at 1.89 Å (4 O), Ga at 1.89 Å (4 O); H at 1.048 Å", "from_the_defect_Å": 1.05, "in_the_perfect_film": "Ga at 1.81 Å (4 O), Ga at 1.83 Å (4 O), Zn at 2.05 Å (5 O)", "moved_from_there_Å": 0.54, "in_the_perfect_film_in_r²SCAN": {"C_Q_MHz": -5.07, "η": 0.71}, "C_Q_MHz": {"r²SCAN": 6.38, "LAK": 6.13, "HSE06": 6.58}, "η": {"r²SCAN": 0.21, "LAK": 0.14, "HSE06": 0.23}}, {"nucleus": "⁷¹Ga of atom 7", "is": "the most changed metal within 4 Å", "neighbours": "O at 1.82, 1.84, 1.89 and 1.91 Å; nearest metal Ga at 3.24 Å", "from_the_defect_Å": 2.31, "in_the_perfect_film": "O at 1.81, 1.84, 1.86 and 1.89 Å; nearest metal Ga at 3.21 Å", "moved_from_there_Å": 0.1, "in_the_perfect_film_in_r²SCAN": {"C_Q_MHz": 15.6, "η": 0.25}, "C_Q_MHz": {"r²SCAN": -19.5, "LAK": -19.6, "HSE06": -20.5}, "η": {"r²SCAN": 0.54, "LAK": 0.54, "HSE06": 0.52}}], "other_atoms_within_4_Å": {"columns": "the atom (and its neighbours), its distance from the defect in Å, C_Q in MHz in the perfect film in r²SCAN, the same here in r²SCAN, LAK and HSE06, and η here in r²SCAN", "rows": ["O 142 (Ga2) 1.45 5.55 -5.11 -4.82 -5.32 0.76", "Ga 10 (4 O) 2.20 23.3 -16.0 -16.1 -16.8 0.48", "O 149 (Ga3) 2.52 4.36 4.98 4.76 5.11 0.36", "Ga 45 (4 O) 2.64 -14.4 -11.0 -11.0 -11.4 0.74", "Ga 4 (4 O) 2.76 26.7 27.6 28.0 28.5 0.19", "O 162 (Ga2Zn, was Ga2Zn2) 2.90 5.48 5.54 5.26 5.67 0.45", "O 84 (GaZn2) 3.00 5.58 5.23 4.81 5.43 0.51", "O 90 (Ga2Zn) 3.00 5.31 5.42 4.95 5.65 0.69", "O 166 (Ga3) 3.14 4.39 4.29 3.87 4.55 0.38", "O 102 (Ga2Zn2) 3.26 2.83 2.86 2.69 3.03 0.39", "Ga 40 (4 O) 3.42 16.1 15.4 15.4 16.0 0.88", "Ga 25 (4 O) 3.57 25.3 22.6 22.6 23.1 0.39", "O 81 (Ga3) 3.60 4.81 4.65 4.36 4.83 0.39", "Zn 64 (5 O) 3.61 26.1 24.0 24.4 24.0 0.34", "O 128 (GaZn3) 3.76 3.30 3.90 3.67 4.03 0.25", "O 73 (Ga2Zn) 3.81 4.82 4.87 4.63 5.03 0.44", "Zn 69 (4 O) 3.83 24.7 23.7 24.2 23.9 0.27", "Ga 15 (5 O) 3.85 18.6 16.4 16.5 17.0 0.56", "O 95 (Ga2Zn) 3.89 4.60 4.42 4.15 4.53 0.04", "O 120 (Ga3) 3.91 5.99 6.07 5.64 6.32 0.36", "O 85 (Ga2Zn) 3.96 5.28 -5.24 -4.98 -5.43 0.96", "Ga 47 (4 O) 3.98 -11.0 -10.6 -10.4 -11.2 0.87"]}, "run_times": ["r²SCAN ground state, with core levels and field gradients, in VASP, 2 runs (168 to 169 atoms): 451 to 770 s each on 16 vCPUs (AMD EPYC, Intel Xeon).", "LAK ground state, with core levels and field gradients, in VASP (169 atoms): 579 s on 16 vCPUs (Intel Xeon).", "HSE06 ground state, with core levels and field gradients, in VASP (169 atoms): 3,628 s on 16 vCPUs (Intel Xeon)."]}